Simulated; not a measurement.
{"formula": "C19H13ClN2O2", "space_group": "P-1", "property": "relaxed structure and formation energy", "method": {"name": "r²SCAN+rVV10", "program": "dft", "known_error": "On molecular and organic crystals with hydrogen in our tests, none with a Hubbard U, it put 14 formation energies 0.1 eV per atom below their measured enthalpies, and made volumes 5% too small, on average. Its competing phases and elements may have used any of our builds. Put on one zero, their energies agreed within 0.13 meV per atom in nine of ten, but about one magnetic run in fifty ended in another state."}, "notes": ["The hull is built from a list of measured and predicted phases of these elements, in the same method. Most of those were relaxed by a learned potential and then loosely by DFT, which in a few left the potential's cell as it was.", "The formation energy leaves out zero-point energy, which matters with so much hydrogen.", "The cohesive energy is relative to free atoms, and not to free molecules.", "An organic compound can lie far above the hull and still keep, since its bonds change only over high barriers.", "The groups are judged by their atoms' distances, and leave out bonds to metals.", "A label such as C1 counts that element's sites, in the structure's order.", "The formation energy is relative to graphite, H₂ molecules, O₂ molecules, N₂ molecules and Cl₂ molecules.", "Our list of phases has no other structure of this formula, so none was compared."], "caution": "Some of these results are doubtful; see the notes after them.", "values": {"formation_energy_eV_per_atom": -0.07, "energy_above_hull_meV_per_atom": 276, "cohesive_energy_eV_per_atom": 5.3, "band_gap_eV": 1.34, "gap_is_direct": false, "least_direct_gap_eV": 1.39, "density_g_per_cm3": 1.47, "volume_Å3_per_atom": 10.28, "magnetic_order": "none", "covalent_groups_of_non_metals_per_formula_unit": {"C19H13ClN2O2": 1}, "dimensions_of_bonding": 0, "is_polar": false, "nearest_neighbours_Å": {"C–H": 1.08, "C–O": 1.21, "N–N": 1.36, "C–C": 1.37, "C–Cl": 1.75}, "neighbours": {"C1": "3 H at 1.09 Å and 1 C at 1.49 Å", "C2": "2 C at 1.39 and 1.45 Å and 1 N at 1.40 Å", "C3, C4, C8 and C13": "3 C at 1.38 to 1.49 Å", "C5, C6, C9, C10, C12, C14, C16, C17 and C18": "1 H at 1.08 to 1.09 Å and 2 C at 1.37 to 1.41 Å (C–C–C 108 to 122°)", "C7 and C11": "1 O at 1.21 Å, 1 N at 1.41 to 1.42 Å and 1 C at 1.47 to 1.48 Å", "C15": "1 H at 1.08 Å, 1 C at 1.37 Å and 1 N at 1.37 Å (C–C–N 107°)", "C19": "2 C at 1.39 Å (122° apart) and 1 Cl at 1.75 Å", "H1, H2, H3, H4, H5, H6, H7, H8, H9, H10, H11, H12 and H13": "1 C at 1.08 to 1.09 Å", "O1 and O2": "1 C at 1.21 Å", "N1 and N2": "1 N at 1.36 Å and 2 C at 1.37 to 1.42 Å", "Cl": "1 C at 1.75 Å"}, "lowest_mixture_of_other_formulas": [{"formula": "C", "share_of_atoms": 0.5}, {"formula": "NH3·H2O", "space_group": "Pbca", "share_of_atoms": 0.189, "formation_energy_eV_per_atom": -0.675}, {"formula": "NH4Cl", "space_group": "P-43m", "share_of_atoms": 0.162, "formation_energy_eV_per_atom": -0.706, "structure_is_from": "the Materials Project"}, {"formula": "H2O", "space_group": "R-3", "share_of_atoms": 0.081, "formation_energy_eV_per_atom": -1.067, "structure_is_from": "the Materials Project"}, {"formula": "CH4", "space_group": "I-43m", "share_of_atoms": 0.068, "formation_energy_eV_per_atom": -0.258, "structure_is_from": "the Materials Project"}], "energy_above_that_mixture_meV_per_atom": 276}, "structure": {"cell": {"a": 5.757, "b": 9.684, "c": 14.017, "alpha": 94.95, "beta": 97.11, "gamma": 99.18}, "sites": [["C", "2i", 0.0321, 0.1846, 0.4805], ["C", "2i", 0.0377, 0.6694, 0.3661], ["C", "2i", 0.0724, 0.3113, 0.5525], ["C", "2i", 0.0974, 0.319, 0.1258], ["C", "2i", 0.0809, 0.773, 0.0638], ["C", "2i", 0.1166, 0.1787, 0.981], ["C", "2i", 0.1463, 0.378, 0.2281], ["C", "2i", 0.0989, 0.6317, 0.919], ["C", "2i", 0.1926, 0.9089, 0.332], ["C", "2i", 0.2094, 0.2244, 0.0771], ["C", "2i", 0.1796, 0.5349, 0.8473], ["C", "2i", 0.1922, 0.6764, 0.0145], ["C", "2i", 0.2132, 0.766, 0.3277], ["C", "2i", 0.2268, 0.438, 0.5451], ["C", "2i", 0.2126, 0.5332, 0.6211], ["C", "2i", 0.3569, 1.0071, 0.2985], ["C", "2i", 0.4064, 0.724, 0.288], ["C", "2i", 0.43, 0.1792, 0.7476], ["C", "2i", 0.4567, 0.0389, 0.7418], ["H", "2i", 0.0619, 0.2159, 0.4094], ["H", "2i", 0.042, 0.9429, 0.3603], ["H", "2i", 0.1558, 0.1132, 0.4995], ["H", "2i", 0.1487, 0.8115, 0.1385], ["H", "2i", 0.1481, 0.8747, 0.5253], ["H", "2i", 0.1972, 0.1035, 0.9402], ["H", "2i", 0.3618, 0.1869, 0.1128], ["H", "2i", 0.3242, 0.4577, 0.4853], ["H", "2i", 0.3378, 0.1169, 0.3016], ["H", "2i", 0.3004, 0.6399, 0.6433], ["H", "2i", 0.345, 0.6382, 0.0494], ["H", "2i", 0.2835, 0.2139, 0.7787], ["H", "2i", 0.4353, 0.6162, 0.2867], ["O", "2i", 0.2849, 0.3527, 0.2935], ["O", "2i", 0.3471, 0.4741, 0.854], ["N", "2i", 0.015, 0.5279, 0.7622], ["N", "2i", 0.0491, 0.4691, 0.6741], ["Cl", "2i", 0.2548, 0.9172, 0.7885]], "relaxed_in": "r²SCAN+rVV10", "before_relaxation": {"source": "a measured one from the Crystallography Open Database", "space_group": "P-1", "cell": {"a": 5.921, "b": 9.722, "c": 14.667, "alpha": 96.69, "beta": 97.45, "gamma": 100.46}, "sites": [["C", "2i", 0.0115, 0.1891, 0.4817], ["C", "2i", 0.0289, 0.6654, 0.3657], ["C", "2i", 0.0662, 0.3165, 0.5542], ["C", "2i", 0.0678, 0.3191, 0.1261], ["C", "2i", 0.0899, 0.7558, 0.0594], ["C", "2i", 0.0932, 0.1926, 0.9822], ["C", "2i", 0.1142, 0.3739, 0.2267], ["C", "2i", 0.1154, 0.6286, 0.9155], ["C", "2i", 0.1735, 0.902, 0.3263], ["C", "2i", 0.1769, 0.2288, 0.0766], ["C", "2i", 0.194, 0.5344, 0.8441], ["C", "2i", 0.199, 0.6652, 0.0094], ["C", "2i", 0.1989, 0.7615, 0.3272], ["C", "2i", 0.2235, 0.442, 0.5497], ["C", "2i", 0.2251, 0.5356, 0.6252], ["C", "2i", 0.3308, 0.9979, 0.2921], ["C", "2i", 0.3887, 0.7213, 0.2928], ["C", "2i", 0.4547, 0.184, 0.7433], ["C", "2i", 0.4866, 0.0471, 0.7431], ["H", "2i", 0.0165, 0.2181, 0.4215], ["H", "2i", 0.048, 0.9312, 0.3492], ["H", "2i", 0.1238, 0.1307, 0.4931], ["H", "2i", 0.1415, 0.7826, 0.1228], ["H", "2i", 0.141, 0.8636, 0.5162], ["H", "2i", 0.1626, 0.1321, 0.9462], ["H", "2i", 0.3002, 0.1938, 0.1048], ["H", "2i", 0.3115, 0.4577, 0.5024], ["H", "2i", 0.3137, 0.0912, 0.2928], ["H", "2i", 0.3151, 0.6264, 0.6399], ["H", "2i", 0.3228, 0.6305, 0.0375], ["H", "2i", 0.3299, 0.2124, 0.7673], ["H", "2i", 0.411, 0.6292, 0.2941], ["O", "2i", 0.2462, 0.3476, 0.2879], ["O", "2i", 0.3503, 0.4723, 0.8498], ["N", "2i", 0.0388, 0.5329, 0.7625], ["N", "2i", 0.0696, 0.472, 0.6761], ["Cl", "2i", 0.2934, 0.9292, 0.7916]]}}, "measured": ["Measured at an unlisted temperature: a = 5.921 Å, b = 9.722 Å, c = 14.667 Å, α = 96.69°, β = 97.45° and γ = 100.46° (Journal of Organic Chemistry, 2009; COD 4024740). The relaxed volume is 6.6% smaller. In the measured cell, the relaxed fractional coordinates put every atom but H within 0.24 Å of its measured place, and every H within 0.39 Å. A measured place of H is often rough, above all where it was found with X-rays, which hardly see H and put it too near the atom that it is bonded to."], "notes_on_the_results": {"notes": ["DFT reaches this structure both by itself and after a learned potential has taken the relaxation's first steps. No distortion of lower symmetry was looked for, except any that an order of spins or orbitals brings, so the crystal may be unstable against one.", "Its volume ends 7% smaller than in the measured structure from which it began. The calculation leaves out thermal and zero-point expansion.", "The strongest bonds, judged by their lengths, form separate C₁₉H₁₃O₂N₂Cl groups, and the shortest contact between those is H–H at 2.04 Å. Between atoms other than H it is C–O at 2.99 Å.", "No moments survive from a start with parallel spins.", "The band gap is indirect, from the zone-boundary point k = (0.5, 0, −0.5) to the zone-boundary point k = (−0.5, 0.5, 0.5). The least direct gap lies at the zone-boundary point k = (0.5, 0, −0.5). Here k is in the reciprocal axes of the conventional cell.", "In our tests on crystals of molecules, so narrow a gap in r²SCAN+rVV10 was typically 25 to 40% narrower than HSE06's, which may itself be too narrow."]}, "run_times": {"relaxation_and_ground_state": ["The learned potential PET-MAD, first guess at the structure, which DFT may not use (74 atoms): 2.0 min on 4 vCPUs (AMD EPYC).", "r²SCAN+rVV10 single point, 2 runs (74 atoms, 16 k-points, spin-polarised): 32 to 33 s each on 16 vCPUs (Intel Xeon).", "r²SCAN+rVV10 relaxation, 4 runs (74 atoms): from 30 s (16 k-points, 2 steps) to 1.8 min (16 k-points, 13 steps) on 16 vCPUs, summing to 3.9 min.", "r²SCAN+rVV10 single point with band energies, 3 runs (74 atoms, 16 k-points): from 25 s (bands at 15 k-points) to 53 s (bands at 60 k-points) on 16 vCPUs, summing to 1.8 min.", "Together these used 1.9 vCPU-hours."]}}